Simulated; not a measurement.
{"formula": "GdNiB5O10", "space_group": "P2_1/c", "property": "magnetic ordering temperature, exchange couplings and magnons", "method": {"name": "r²SCAN+U (U = 2.4 eV on Ni) fit to collinear orders' energies, with a classical Monte Carlo", "program": "The DFT code and UppASD 6.0.2", "known_error": "On oxides and fluorides with a U it was mostly too low, and came within a quarter of the measured ordering temperature for 7 of 9 in our first test but only 1 of 11 in a second, where it gave 0.1 to 2 times the measured one, and it was far too high for a ferromagnetic iodide."}, "notes": ["These values belong to the calculated collinear order, which may well not be the real one, and another order would have others.", "The couplings are from the energies of collinear orders, with the relaxed crystal held. 12 runs were made, in cells of up to 136 atoms. The k-meshes have 12 to 27 points.", "The Curie–Weiss temperature is much rougher than an ordering temperature, and can have the wrong sign where couplings compete.", "A coupling's neighbours are the number of such pairs that an atom of its first site has, on average.", "With a U the couplings and magnons may still be too strong. Classical spins order too low, which can hide that in the temperature.", "The remaining notes are on the crystal's structure and ground state.", "In our tests on oxides, the gap in r²SCAN with a U missed measured ones by 0.5 eV on average, and was about as often too wide as too narrow.", "r²SCAN+U can choose the wrong magnetic order, or give one to a crystal that really has none."], "caution": "Some of these results are doubtful; see the notes after them.", "values": {"curie_temperature_K": null, "mean_field_temperature_K": 3.7, "curie_weiss_temperature_K": -2.1, "model_keeps_the_order": null, "magnon_bandwidth_meV": null, "mean_spins_with_what_they_induce_μB": {"Gd": 7.0, "Ni": 2.0}, "chief_couplings": [{"pair": "Ni–Ni", "distance_Å": 3.18, "neighbours": 1, "spins": "parallel", "J_meV": 0.58}, {"pair": "Gd–Ni", "distance_Å": 3.45, "neighbours": 1, "spins": "opposed", "J_meV": -0.18}, {"pair": "Gd–Ni", "distance_Å": 3.87, "neighbours": 1, "spins": "opposed", "J_meV": -0.3}, {"pair": "Gd–Ni", "distance_Å": 4.16, "neighbours": 1, "spins": "opposed", "J_meV": -0.23}, {"pair": "Gd–Ni", "distance_Å": 5.09, "neighbours": 1, "spins": "opposed", "J_meV": 0.04}, {"pair": "Gd–Gd", "distance_Å": 3.96, "neighbours": 2, "spins": "parallel", "J_meV": -0.13}]}, "structure": {"cell": {"a": 8.533, "b": 7.564, "c": 12.307, "beta": 129.98}, "sites": [["Gd", "4e", 0.0556, 0.1794, 0.2375], ["Ni", "4e", 0.4712, 0.5897, 0.8713], ["B", "4e", 0.0866, 0.6759, 0.6048], ["B", "4e", 0.1556, 0.6017, 0.994], ["B", "4e", 0.2794, 0.0337, 0.0567], ["B", "4e", 0.3413, 0.575, 0.255], ["B", "4e", 0.4767, 0.1881, 0.9107], ["O", "4e", 0.0272, 0.7284, 0.9813], ["O", "4e", 0.0958, 0.1082, 0.9205], ["O", "4e", 0.1187, 0.5562, 0.8743], ["O", "4e", 0.1913, 0.7044, 0.2273], ["O", "4e", 0.2344, 0.5288, 0.6496], ["O", "4e", 0.3143, 0.0925, 0.8], ["O", "4e", 0.3134, 0.5346, 0.1242], ["O", "4e", 0.3299, 0.6236, 0.51], ["O", "4e", 0.4217, 0.1509, 0.4292], ["O", "4e", 0.4558, 0.1518, 0.1385]], "relaxed_in": "r²SCAN+U (U = 2.4 eV on Ni)", "starting_structure": "a measured one from the Crystallography Open Database"}, "ground_state": {"method": "r²SCAN+U", "program": "dft", "energy_above_hull_meV_per_atom": 0, "magnetic_order": "ferrimagnetic", "kind_of_order_is_decided_in_this_method": false}, "notes_on_the_results": {"notes": ["They are fitted to E = −Σ J e·e over pairs of unit vectors, so a positive J favours parallel spins. There are 7 couplings, out to 5.1 Å, which take in those of longer bonds. Of the couplings, 1 is too small to tell from none, and taken as none. The fit misses the energies by 0.01 meV per spin, where those energies span 0.70 meV per spin.", "All of one atom's couplings add up to: Gd +0.40, Ni +1.24 meV. In such a sum each counts as positive where it favours this order. In the model, parallel spins lie 0.66 meV per spin above this order, with the structure held.", "Cooled in UppASD, the model ends in a spiral or canted state, under 0.01 meV per spin below this order. That gain is 0.9% of the cooled state's energy. In that state the Gd–Gd pairs at 3.96 Å that are parallel in this order have a mean cosine of +0.41, and the Gd–Ni pairs at 4.16 Å that are opposed in this order have a mean cosine of −0.74. The gain is under twice what the fit misses its own energies by, so it doesn't show which state is really lower.", "In a classical Monte Carlo (UppASD) the cooled state orders at 0.11 K, against 3.7 K in mean field. Since that state isn't the collinear order that was calculated, only the mean-field figure, which is nearly the same for both, is given as a value. In one direction its order has next to no stiffness, since its layers or chains are hardly coupled or since couplings cancel, and a lone layer or chain of such spins never quite orders. So the Monte Carlo's figure is only an estimate: the temperature at which the order spreads across the finite sample that was simulated, or across one of its layers. Whether and where the real crystal orders would depend on its anisotropy and on quantum fluctuations, which are left out. In a ferrimagnet the Curie–Weiss temperature describes only the susceptibility far above the transition, and says little about the transition itself.", "With the same couplings, quantum spins that all had one S would have mean-field and Curie–Weiss temperatures (S + 1)/S times as large as these classical ones. But the model's moments differ in size, and if the real spins do too, no such factor holds.", "The remaining notes are on the crystal's structure and ground state.", "The magnetic order is undecided, since the lowest states are too close to rank with confidence."]}, "run_times": {"this_property": ["r²SCAN+U single point, 12 runs (spin-polarised): from 20 s to 70 s (both of those: 68 atoms, 3×3×3 k-mesh) on 16 vCPUs, summing to 8.0 min.", "UppASD, classical Heisenberg Monte Carlo temperature scan with the model's ground state (8 spins and 22 couplings per cell, supercells of some thousands of spins): 82 s on 16 vCPUs (AMD EPYC).", "Together these used 2.5 vCPU-hours."]}}